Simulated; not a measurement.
{"formula": "Cs2NaCoF6", "space_group": "C2/m", "property": "band gap and magnetic moments under pressure", "method": {"name": "r²SCAN+U (U = 2.3 eV on Co), from cells of slightly less and more volume with the shape and atoms relaxed, at 0 K", "program": "dft", "known_error": "In our tests of r²SCAN on nine mostly stiff crystals without moments, the gap's dE/d ln V was on average 1.0 eV from the measured one and its dE/dP 7 meV per GPa, though a soft crystal's error per GPa can be many times that, and those tests say nothing of a magnet's slopes."}, "notes": ["The remaining notes are on the crystal's structure and ground state.", "In our tests on five chlorides and bromides, the gap in r²SCAN with a U was up to 1.5 eV too narrow. We have tested no fluoride, whose gap may be several eV too narrow.", "r²SCAN+U can choose the wrong magnetic order, or give one to a crystal that really has none.", "With a U, an order of the d orbitals can distort a crystal far more than it really does."], "caution": "Some of these results are doubtful; see the notes after them.", "values": {"gap_slope_with_pressure_meV_per_GPa": 14.6, "gap_slope_with_log_volume_eV": -0.57, "least_direct_gap_slope_with_log_volume_eV": -0.57, "log_moment_slope_with_log_volume": 0.01, "hydrostatic_bulk_modulus_GPa": 39.2}, "structure": {"cell": {"a": 10.818, "b": 6.238, "c": 10.681, "beta": 109.72}, "sites": [["Cs", "4i", 0.1302, 0, 0.3827], ["Cs", "4i", 0.2813, 0, 0.8483], ["Na", "4i", 0.4054, 0, 0.2113], ["Co", "2a", 0, 0, 0], ["Co", "2d", 0, 0.5, 0.5], ["F", "4i", 0.1863, 0, 0.1095], ["F", "4i", 0.3947, 0, 0.6165], ["F", "8j", 0.0364, 0.2225, 0.8931], ["F", "8j", 0.1067, 0.2843, 0.6133]], "relaxed_in": "r²SCAN+U (U = 2.3 eV on Co)", "starting_structure": "a calculated one from the Materials Project"}, "ground_state": {"method": "r²SCAN+U", "program": "dft", "energy_above_hull_meV_per_atom": 0, "band_gap_eV": 2.46, "magnetic_order": "antiferromagnetic", "kind_of_order_is_decided_in_this_method": false}, "notes_on_the_results": {"notes": ["With 2% less and more volume (steps of 0.02 in ln V), and the shape and atoms relaxed, in the same magnetic order, the pressure changes by +0.83 and −0.74 GPa, which is a bulk modulus of 39.2 GPa. Each 1% of volume changes a by 0.33%, b by 0.35% and c by 0.32%, and the angles too.", "The r²SCAN+U gap changes by +13 meV when squeezed and by −10 meV when stretched, so dE/d ln V is −0.57 eV and dE/dP is 14.6 meV per GPa.", "The gap stays direct, so the least direct gap has nearly the same slope.", "The integral of the spin density's size, which is 0.41 μB per atom, changes by −0.01% when squeezed and by +0.01% when stretched, so d ln m/d ln V is 0.01.", "A slope of under 1 eV in the volume is within the method's error, so even its sign is unsure.", "The remaining notes are on the crystal's structure and ground state.", "The crystal's structure is within 0.1 Å of space group R-3m.", "The crystal's relaxation began in space group R-3m with 20 atoms in the primitive cell, and didn't keep that symmetry.", "The magnetic order is undecided, since the lowest states are too close to rank with confidence."]}, "run_times": {"this_property": ["r²SCAN+U relaxation in a fixed cell, 7 runs (40 atoms, 54 k-points, spin-polarised): from 4.6 min (2 steps) to 13 min (6 steps) on 16 vCPUs, summing to 63 min.", "r²SCAN+U single point with band energies, 3 runs (40 atoms, 54 k-points, spin-polarised): from 2.2 min (bands at 28 k-points) to 3.5 min (bands at 27 k-points) on 16 vCPUs (AMD EPYC), summing to 8.2 min.", "Together these used 19 vCPU-hours."]}}